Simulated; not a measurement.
{"formula": "Na2Ti2Sb2O", "space_group": "I4/mmm", "property": "relaxed structure and ground state", "method": {"name": "PBEsol", "program": "dft", "in_general": "The crystal is relaxed with density functional theory in a plane-wave PAW code, using PBEsol, a GGA functional, with spin. DFT starts from a learned potential's guess (PET-MAD or PET-OMat) where that lies near the starting structure, and from the starting structure too where the guess goes far. A few collinear magnetic orders are tried wherever a moment survives, and the relaxation keeps the starting symmetry unless such an order lowers it. All this is at 0 K, for perfectly ordered crystals, without zero-point energy, spin–orbit coupling, a Hubbard U or long-range dispersion forces.", "caveats": ["The ground state's runs didn't search the filling of the open d or f shell, so a state of lower energy, perhaps with a gap, may have been missed."]}, "structure": {"cell": {"a": 4.088, "c": 16.7}, "sites": [["Na", "4e", 0, 0, 0.1841], ["Ti", "4c", 0, 0.5, 0], ["Sb", "4e", 0, 0, 0.3795], ["O", "2a", 0, 0, 0]], "relaxed_in": "PBEsol", "starting_structure": "a measured one from the Crystallography Open Database", "before_relaxation": {"space_group": "I4/mmm", "cell": {"a": 4.153, "c": 16.56}, "sites": [["Na", "4e", 0, 0, 0.1812], ["Ti", "4c", 0, 0.5, 0], ["Sb", "4e", 0, 0, 0.3785], ["O", "2a", 0, 0, 0]]}}, "values": {"volume_Å3_per_atom": 19.94, "density_g_per_cm3": 4.77, "formation_energy_eV_per_atom": -1.124, "band_gap_eV": 0.0, "magnetic_order": "antiferromagnetic", "net_spin_moment_μB_per_formula_unit": 0.0, "largest_atomic_spin_moment_μB": 0.18}, "measured": ["Measured at an unlisted temperature: a = 4.153 Å and c = 16.560 Å (Ozawa et al., Journal of Solid State Chemistry 153, 275, 2000; COD 1521710). The relaxed volume is 2.3% smaller. In the measured cell, the relaxed fractional coordinates put every atom within 0.05 Å of its measured place."], "notes_on_the_results": {"notes": ["Relaxed Na₂Ti₂Sb₂O: space group I4/mmm, 7 atoms in the primitive cell, 19.94 Å³ per atom, 4.77 g/cm³", "Neighbours: Na has 1 O at 3.07 Å and 5 Sb (4 at 3.08 and 1 at 3.26 Å). Ti has 2 O at 2.04 Å (180° apart), 4 Sb at 2.87 Å and 4 Ti at 2.89 Å. Sb has 4 Ti at 2.87 Å and 5 Na (4 at 3.08 and 1 at 3.26 Å). O has 4 Ti at 2.04 Å and 2 Na at 3.07 Å [OTi₄ square]. The shortest Na–Na distance is 3.63 Å and Na–Ti 3.69 Å.", "Formation energy: −1.124 eV per atom, from bcc Na (space group Im-3m), ω-Ti (space group P6/mmm; PBEsol puts this form 14 meV per atom lower than hcp Ti), rhombohedral Sb (space group R-3m) and O₂ molecules.", "Magnetism: antiferromagnetic, with no net moment. Spins are opposed in half of the Ti–Ti pairs at 4.09 Å and in all at 5.78 Å. The spins form alternating (101) layers, 4.0 Å apart. The pairs that O bridges at over 140° are Ti–O–Ti at 4.09 Å (180°), all parallel. The moments within atomic spheres, whose radii are about 0.4 of each atom's shortest bond and so grow with it, are Ti ±0.18 and 0.00 μB. A first search missed these moments, which only some starts reach. DFT often gives such a metal moments that the real one lacks, so these may not be real.", "This is the lowest state found from eight collinear starts. On the structure relaxed from parallel spins, rougher runs with fewer k-points give the states these energies in meV per magnetic atom, by the share of Ti–Ti pairs that are opposed: this order (half at 4.09 Å), −3.1; no moments, 0. With each relaxed and with the full k-points, this state lies 5.0 meV per magnetic atom below the state without moments. The atoms that count as magnetic here are half of the Ti.", "This order strains the crystal by up to 1.5%, which is averaged out in the structure above. Before that averaging, half of Ti has 2 O at 2.01 Å and half has 2 O at 2.07 Å.", "Band gap (PBEsol): none, so it is a metal. The density of states at the Fermi level, averaged over about 0.1 eV, is 0.38 per eV per atom."]}, "run_times": {"this_calculation": ["PBEsol single point, 11 runs: from 6 s (7 atoms, 576 k-points) to 32 s (14 atoms, 144 k-points, spin-polarised, light settings) on 4 vCPUs, summing to 3.0 min.", "PBEsol single point, 2 runs (14 atoms, spin-polarised): 16 s (144 k-points, light settings) and 25 s (288 k-points) on 16 vCPUs (Intel Xeon).", "PBEsol relaxation, 2 runs (7 atoms, 243 k-points, spin-polarised, 6 steps): 28 to 31 s each on 4 vCPUs (Intel Xeon).", "PBEsol relaxation (14 atoms, 288 k-points, spin-polarised, 6 steps): 57 s on 16 vCPUs (AMD EPYC).", "PBEsol single point with band energies (14 atoms, 288 k-points, bands at 214 k-points, spin-polarised): 43 s on 16 vCPUs (AMD EPYC).", "Together these used 54 vCPU-minutes."]}}